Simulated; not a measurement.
{"formula": "Rb2Cr2NpS6", "space_group": "C2/m", "property": "magnetic ordering temperature, exchange couplings and magnons", "method": {"name": "r²SCAN linear response, with a classical Monte Carlo", "program": "The DFT code and UppASD 6.0.2", "known_error": "On insulators it came within a fifth of the measured ordering temperature for 10 of 16 in our first test, but within a quarter for only 3 of 11 in a second, where it gave 0.5 to 5 times the measured one."}, "notes": ["The spins are turned slightly, with all the electrons free to relax, and the energy is mapped on E = −Σ J e·e over pairs of unit vectors, so a positive J favours parallel spins.", "The response is on a k-mesh of 45 points, with 232 empty bands and a smearing of 0.05 eV.", "The Curie–Weiss temperature is much rougher than an ordering temperature, and can have the wrong sign where couplings compete.", "With the same couplings, quantum spins S would have mean-field and Curie–Weiss temperatures (S + 1)/S times as large as these classical ones.", "For Cr, Mn, Fe and Ni, r²SCAN's couplings are about 1.1 to 1.7 times too strong (judging by Alaei et al., arXiv:2504.15764). Classical spins order too low, which partly hides that in the temperature.", "The remaining notes are on the crystal's structure and ground state.", "A partly filled 5f shell has several states in r²SCAN, and a calculation can end in one that is up to 0.1 eV per atom above the lowest, with another gap and another ranking of the magnetic orders.", "The ground state's moments on neptunium are the spins alone, without the orbital moments that spin–orbit coupling brings. The real moments on neptunium, and their order, may be quite different, or they may vanish.", "r²SCAN puts the filled 5f levels of neptunium too high and the empty ones too low, so the real gap may be much wider than r²SCAN's.", "r²SCAN can choose the wrong magnetic order, or give one to a crystal that really has none."], "caution": "Some of these results are doubtful; see the notes after them.", "structure": {"cell": {"a": 6.343, "b": 11.131, "c": 8.068, "beta": 104.5}, "sites": [["Rb", "4g", 0, 0.1624, 0], ["Cr", "4h", 0, 0.3334, 0.5], ["Np", "2c", 0, 0, 0.5], ["S", "4i", 0.307, 0, 0.3231], ["S", "8j", 0.235, 0.1806, 0.6743]], "relaxed_in": "r²SCAN", "starting_structure": "a calculated one from the Alexandria database"}, "values": {"neel_temperature_K": null}, "ground_state": {"method": "r²SCAN", "program": "dft", "energy_above_hull_meV_per_atom": 0, "magnetic_order": "antiferromagnetic"}, "notes_on_the_results": {"notes": ["Because of the f moments of Np, none of the figures below is given as a value.", "In this calculation it is an insulator. Its spins are Cr 2.94 and Np 3.13 μB, with what they induce around them. Spin–orbit coupling is left out, and the functional describes the f moments of Np badly, so what follows may be far from the truth.", "The chief couplings in meV, each with the first atom's number of such neighbours and how their spins lie: Cr–Np +20.3 (2 at 3.67 Å, parallel), +19.1 (1 at 3.71 Å, parallel); Cr–Cr +13.0 (2 at 3.67 Å, parallel), +13.1 (1 at 3.71 Å, parallel), +0.7 (4 at 6.41 Å, parallel), +0.02 (6 at 9.66 Å, opposed).", "All of one atom's couplings add up to: Cr +106, Np +120 meV. In such a sum each counts as positive where it favours this order. The model fades them out between 7 and 14 Å, and each sum is of the faded ones, though the chief couplings are given whole.", "This order isn't quite stable in the model, but cooling it in UppASD finds nothing that is lower by a thousandth of its energy.", "In a classical Monte Carlo (UppASD) it orders at 219 K, against 430 K in mean field. In one direction its order has next to no stiffness, since its layers or chains are hardly coupled or since couplings cancel, and a lone layer or chain of such spins never quite orders. So the Monte Carlo's figure is only an estimate: the temperature at which the order spreads across the finite sample that was simulated, or across one of its layers. Whether and where the real crystal orders would depend on its anisotropy and on quantum fluctuations, which are left out. The Curie–Weiss temperature is +430 K for these classical spins.", "Magnons, by UppASD's linear spin-wave theory without anisotropy: their band is 119 meV wide, and a softer mode lies below the long waves, so no speed is given for them."]}, "run_times": {"this_property": ["r²SCAN single point (22 atoms, 30 k-points, spin-polarised, light settings): 27 s on 16 vCPUs (Intel Xeon).", "r²SCAN single point with exchange couplings (22 atoms, 45 k-points, spin-polarised): 13 min on 32 vCPUs (Intel Xeon).", "UppASD, classical Heisenberg Monte Carlo temperature scan with the model's ground state and spin waves (6 spins and 378 couplings per cell, supercells of some thousands of spins): 35 s on 16 vCPUs (Intel Xeon).", "Together these used 7.0 vCPU-hours."]}}